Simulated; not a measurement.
{"formula": "K5AuO2", "space_group": "Cmcm", "property": "electric field gradients and quadrupole couplings", "method": {"name": "r²SCAN+rVV10", "program": "dft", "known_error": "These runs use's own PAW data, which differ from the ground state's."}, "notes": ["The gradients are for atoms at rest. Vzz is the tensor's principal value of largest size. A coupling is the size of eQVzz/h, for the isotope's tabulated quadrupole moment Q (Stone, IAEA, INDC(NDS)-0833, 2021). A site's number counts its element's sites in the structure's order.", "Spin–orbit coupling is left out, which can move the gradients at and beside Au. In our tests it moved some heavy elements' by next to nothing, and Bi's in Bi₂Se₃ by over half."], "caution": "The crystal's structure or ground state is in some doubt; see the notes after the results.", "values": {"sites": {"K1": {"Vzz_1e21_V_per_m2": -8.26, "asymmetry": 0.22, "isotope": "39K", "quadrupole_coupling_size_MHz": 12.0, "highest_NQR_line_MHz": 6.07}, "K2": {"Vzz_1e21_V_per_m2": -3.56, "asymmetry": 0.52, "isotope": "39K", "quadrupole_coupling_size_MHz": 5.19, "highest_NQR_line_MHz": 2.71}, "K3": {"Vzz_1e21_V_per_m2": 6.54, "asymmetry": 0.62, "isotope": "39K", "quadrupole_coupling_size_MHz": 9.53, "highest_NQR_line_MHz": 5.06}, "Au": {"Vzz_1e21_V_per_m2": 2.9, "asymmetry": 0.53, "Vzz_axis": "along a", "isotope": "197Au", "quadrupole_coupling_size_MHz": 38.3, "highest_NQR_line_MHz": 20.0}, "O": {"Vzz_1e21_V_per_m2": -1.2, "asymmetry": 0.54, "isotope": "17O", "quadrupole_coupling_size_MHz": 0.74, "highest_NQR_line_MHz": 0.211}}}, "structure": {"cell": {"a": 5.336, "b": 12.463, "c": 13.362}, "sites": [["K", "4c", 0, 0.1952, 0.25], ["K", "8f", 0, 0.0493, 0.6098], ["K", "8f", 0, 0.331, 0.5312], ["Au", "4c", 0, 0.4765, 0.25], ["O", "8f", 0, 0.1456, 0.0598]], "relaxed_in": "r²SCAN+rVV10", "starting_structure": "a calculated one from the Alexandria database"}, "ground_state": {"method": "r²SCAN+rVV10", "program": "dft", "energy_above_hull_meV_per_atom": 85, "magnetic_order": "none"}, "notes_on_the_results": {"notes": ["By Löwdin's projections in the DFT code, Au's d orbitals hold 9.95 electrons, and dxy + dx²−y² − (dxz + dyz)/2 − dz² is 0.00, with z along the axis of Vzz. These counts move charge from anions to cations, so they compare only between sites with like neighbours, and to about 0.03 electron. A positive imbalance makes Vzz more positive, but uneven p orbitals, which aren't counted, often outweigh it.", "The gradient at Au is less sure than the known error says. Those of linear gold(I) were 11 to 38% too small, and those of square-planar gold(III) up to 1.9 mm/s off, most of all where the measured one is near zero.", "The remaining notes are on the crystal's structure and ground state.", "In our tests on compounds of Rh, Ir, Pd, Pt or Au with oxygen or a halogen, so narrow a gap in r²SCAN+rVV10 was typically 45 to 65% narrower than HSE06's, which may itself be too wide."]}, "run_times": {"this_property": ["r²SCAN+rVV10 single point with electric field gradients (16 atoms, 80 k-points): 18 s on 4 vCPUs (Intel Xeon).", "r²SCAN+rVV10 single point (16 atoms, 80 k-points): 64 s on 4 vCPUs (Intel Xeon).", "Together these used 5.5 vCPU-minutes."]}}